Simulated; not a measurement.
{"material": "amorphous SiO₂/largely crystalline HfO₂ with an oxide layer of P", "family": "dipole layers between amorphous silica and largely crystalline hafnia", "design": {"dopant": "P", "codopant": null, "share": 50}, "added_cations_1e14_per_cm2": {"P": 7.26}, "method": "Learned potentials made this structure. NEP89 quenched the two films, and PET-MAD relaxed them, and then, with every mass set to 25 u, melted the middle of the stack at 5000 K, held it at 3200 K for 4.5 ps, cooled it to 1400 K in 9 ps and then to 100 K, and relaxed it. r²SCAN at 500 eV (PAW, Γ point, dipole correction) then relaxed it for up to 12 steps, towards 0.12 eV/Å. Atoms tagged 0 stayed where the potentials put them, and those tagged 2 moved as one body. The undoped stacks' and crystalline oxides' values were calculated beforehand in the DFT code, with the same PAW files. A threshold shift is the vacuum step of a blank, which is the same stack with a layer of HfO₂, less this stack's. In trials with P alone, no chain of bonds joined the silica to the hafnia in 3 of 16 cells. The shift of such a cell is that of two separate faces with the oxide between them, and not of a bonded gate stack.", "check_against_measurements": "This method missed its check: for six elements, differences between mean shifts were 0.32 V off, where 0.25 was allowed and predicting no change gives 0.44. That supports a large change's direction, and not its size. The other quantities are unchecked. No measured shift was compared for P.", "limits": "There is no silicon channel, gate metal or fixed charge, and the layer was put at the interface by hand. The potentials have no explicit long-range electrostatics. PET-MAD's energies favour large dipoles more than r²SCAN's do, so it probably exaggerates differences between layers. The slab's free faces can set its gap. The melt's height is fixed by an assumed volume for each oxide, which the added thickness mostly repeats.", "note": "This is one small glass. Its step scatters from glass to glass by 0.6 to 1.2 V, depending on the layer, so only the mean of many is a prediction. A state's shares are as the DFT code divides it among the atoms, and another division would give other shares.", "zero_of_the_shifts": "The blank only adds HfO₂ to HfO₂, which should shift nothing, yet its vacuum step lies 0.26 ± 0.05 V from that of the stack with no layer, for an unknown cause. So the zero of these shifts is unsure by about that much, and those from the blank were mostly more negative than the measured ones.", "threshold_shift_of_all_cells_V": {"mean": -0.386, "standard_error": 0.126, "cells": 123, "mean_from_the_stack_with_no_layer": -0.117}, "left_out_of_the_mean_because": "the gap was under 0.2 eV", "r2SCAN": {"vacuum_step_hafnia_less_silica_eV": -1.673, "slab_gap_eV": 0.011, "highest_filled_state_shares": {"O": 0.81, "Si": 0.01, "Hf": 0.01, "P": 0.17}, "lowest_empty_state_shares": {"O": 0.92, "Si": 0.0, "Hf": 0.02, "P": 0.05}, "threshold_shift_V": 0.378, "largest_force_left_eV_per_angstrom": 0.076, "dopants": {"P": {"effective_coordination_number": 3.66, "oxygen_bond_angstrom": 1.532, "share_of_its_oxygens_on_Si": 0.21, "share_of_its_oxygens_on_Hf": 0.57}}, "Si_O_Si_bridges": 44, "oxygens_on_one_Si": 8, "O_O_bonds": 0}, "structure_from_the_learned_potentials": {"cell_angstrom": [10.5, 10.5, 30.0], "elements": "O O Si O O O O Si O O O Si O O O Si O Si Si O O O O O O O Si O Si Si O O O Si O O Si O Si O Si O O O O Si O O Si O Si O O O O Si O O Si O O Si Si O O Si Si O Si Si O O O O Hf O O O O O O O O O Hf Hf O Hf Hf O O Hf O Hf O O O Hf O Hf Hf O O O O O O Hf Hf O O O Hf Hf O O Hf O Hf O O Hf O O O Hf O O O O Hf Hf O Hf O O O Hf O O O O Hf Hf O O P O O P O O O O O P P O O O P P O O O P O O O P O O", "tags": "1000100110000110010010110010011010101111100110011111001110000100111100112212111222122212111221121121212122212211121212112222122111122211211121211111111111111111111111111111", "positions_angstrom": [[6.355, 9.037, 9.744], [10.329, 9.98, 5.31], [3.38, 1.358, 6.013], [6.757, 5.049, 8.207], [0.524, 9.235, 9.876], [6.169, 8.656, 5.51], [4.841, 9.188, 7.692], [3.23, 8.556, 11.581], [5.65, 5.294, 12.911], [3.032, 5.545, 5.085], [8.821, 7.913, 5.386], [7.364, 7.682, 6.053], [7.902, 3.769, 6.238], [8.284, 7.246, 9.985], [6.175, 3.195, 14.628], [0.332, 0.782, 6.128], [10.494, 8.426, 7.418], [4.188, 2.071, 9.06], [10.331, 9.633, 8.507], [9.469, 2.91, 8.234], [9.421, 4.437, 10.285], [4.723, 3.605, 8.834], [3.689, 9.098, 10.085], [5.131, 0.786, 9.372], [10.488, 4.592, 6.53], [1.016, 7.548, 5.119], [10.348, 3.426, 9.497], [3.54, 8.05, 5.747], [9.413, 3.357, 6.673], [5.437, 6.464, 11.806], [8.794, 2.652, 12.108], [0.295, 0.471, 7.732], [0.212, 2.157, 10.431], [10.304, 8.426, 5.788], [3.97, 7.111, 11.804], [1.853, 0.997, 5.692], [0.207, 9.105, 11.483], [6.732, 7.45, 12.035], [5.106, 4.119, 13.847], [4.192, 4.836, 14.981], [10.077, 1.637, 11.864], [9.912, 2.078, 5.806], [6.963, 6.157, 5.749], [6.924, 3.698, 10.56], [1.031, 4.401, 8.976], [3.625, 4.202, 5.851], [1.872, 6.428, 7.25], [1.621, 8.346, 11.894], [7.714, 8.466, 9.096], [3.406, 2.269, 10.499], [5.958, 4.501, 9.507], [9.859, 0.018, 11.85], [3.558, 1.579, 7.62], [3.666, 2.724, 5.161], [0.617, 1.885, 13.133], [4.954, 9.66, 9.248], [3.95, 9.434, 12.702], [4.324, 0.111, 5.546], [2.386, 6.914, 5.766], [5.187, 4.408, 6.218], [7.48, 7.823, 7.652], [8.276, 7.06, 11.614], [4.714, 9.126, 6.091], [2.556, 3.998, 7.074], [9.548, 8.009, 12.008], [8.314, 4.053, 11.378], [6.764, 2.624, 16.035], [2.682, 0.78, 14.18], [6.7, 4.818, 6.595], [1.29, 4.928, 7.486], [8.315, 5.495, 12.143], [8.736, 9.714, 8.879], [6.323, 5.95, 24.851], [1.073, 8.704, 23.09], [3.666, 9.34, 14.612], [1.065, 5.977, 22.899], [10.209, 4.175, 14.981], [8.165, 4.795, 19.375], [9.541, 0.206, 17.654], [4.577, 8.706, 23.079], [4.576, 0.731, 22.894], [6.324, 0.7, 24.846], [9.886, 3.927, 17.518], [2.821, 5.952, 24.845], [9.826, 9.824, 23.388], [8.071, 1.987, 24.483], [2.556, 2.261, 20.739], [8.072, 7.236, 24.481], [0.914, 0.679, 20.749], [4.415, 10.025, 16.449], [1.001, 9.618, 19.459], [4.573, 1.989, 24.477], [4.572, 3.455, 23.088], [6.246, 7.437, 17.948], [6.549, 7.407, 21.19], [9.823, 8.389, 24.915], [10.479, 8.374, 17.174], [7.934, 0.909, 20.709], [6.321, 8.392, 24.903], [4.941, 6.46, 20.727], [4.573, 7.241, 24.472], [4.842, 8.04, 19.232], [6.321, 3.141, 24.912], [6.212, 10.252, 21.326], [1.069, 3.452, 23.088], [9.82, 5.947, 24.851], [8.079, 8.701, 23.09], [1.108, 6.098, 20.818], [9.818, 4.571, 23.381], [9.82, 3.139, 24.908], [8.384, 2.691, 15.922], [2.971, 4.723, 21.278], [8.127, 6.288, 20.679], [2.82, 4.572, 23.381], [9.76, 10.028, 21.247], [2.826, 8.391, 24.902], [4.624, 0.868, 20.809], [9.826, 0.699, 24.86], [9.721, 3.458, 19.5], [4.017, 3.643, 19.277], [2.82, 3.14, 24.908], [2.826, 9.824, 23.377], [8.078, 0.725, 22.903], [4.574, 5.976, 22.895], [10.075, 7.276, 20.355], [1.071, 1.988, 24.48], [2.827, 0.7, 24.845], [5.789, 9.745, 14.542], [2.277, 4.164, 11.805], [6.074, 2.185, 20.585], [6.382, 3.732, 19.273], [6.323, 4.572, 23.382], [8.069, 3.448, 23.088], [1.07, 7.238, 24.479], [9.889, 2.036, 20.952], [1.682, 8.809, 15.251], [8.07, 5.975, 22.899], [3.032, 8.996, 19.395], [6.216, 3.376, 17.322], [2.797, 10.108, 21.291], [1.068, 0.729, 22.899], [9.897, 4.835, 21.218], [6.33, 9.824, 23.377], [9.516, 8.95, 19.022], [8.079, 2.351, 19.219], [1.926, 0.305, 11.728], [3.068, 2.937, 11.904], [1.429, 0.035, 16.963], [6.475, 1.024, 16.207], [0.287, 0.991, 17.425], [0.212, 1.994, 16.236], [5.757, 5.725, 19.025], [8.058, 7.419, 18.821], [1.446, 4.306, 19.564], [2.762, 7.223, 20.577], [2.057, 1.247, 12.88], [9.787, 3.356, 16.105], [5.457, 5.784, 10.315], [6.73, 9.131, 16.857], [3.958, 7.337, 14.899], [1.318, 8.908, 16.705], [2.782, 3.661, 20.116], [3.438, 6.016, 17.066], [7.94, 10.009, 19.412], [2.437, 8.378, 17.587], [4.278, 6.166, 15.865], [4.398, 3.065, 12.766], [4.044, 0.157, 19.123], [6.292, 4.826, 21.264], [5.897, 10.1, 16.017], [0.695, 1.747, 18.714], [5.789, 6.412, 16.264]]}, "structure_after_r2SCAN": {"cell_angstrom": [10.5, 10.5, 30.0], "elements": "O O Si O O O O Si O O O Si O O O Si O Si Si O O O O O O O Si O Si Si O O O Si O O Si O Si O Si O O O O Si O O Si O Si O O O O Si O O Si O O Si Si O O Si Si O Si Si O O O O Hf O O O O O O O O O Hf Hf O Hf Hf O O Hf O Hf O O O Hf O Hf Hf O O O O O O Hf Hf O O O Hf Hf O O Hf O Hf O O Hf O O O Hf O O O O Hf Hf O Hf O O O Hf O O O O Hf Hf O O P O O P O O O O O P P O O O P P O O O P O O O P O O", "tags": "1000100110000110010010110010011010101111100110011111001110000100111100112212111222122212111221121121212122212211121212112222122111122211211121211111111111111111111111111111", "positions_angstrom": [[6.34, 9.054, 9.74], [10.329, 9.98, 5.31], [3.38, 1.358, 6.013], [6.757, 5.049, 8.207], [0.507, 9.242, 9.896], [6.169, 8.656, 5.51], [4.841, 9.188, 7.692], [3.213, 8.746, 11.61], [5.541, 5.45, 12.874], [3.032, 5.545, 5.085], [8.821, 7.913, 5.386], [7.364, 7.682, 6.053], [7.902, 3.769, 6.238], [8.261, 7.269, 9.988], [5.972, 3.473, 14.696], [0.332, 0.782, 6.128], [10.494, 8.426, 7.418], [4.197, 2.087, 9.038], [10.331, 9.633, 8.507], [9.469, 2.91, 8.234], [9.337, 4.487, 10.257], [4.723, 3.605, 8.834], [3.664, 9.243, 10.108], [5.148, 0.825, 9.375], [10.488, 4.592, 6.53], [1.016, 7.548, 5.119], [10.297, 3.487, 9.486], [3.54, 8.05, 5.747], [9.413, 3.357, 6.673], [5.378, 6.597, 11.738], [8.672, 2.702, 12.081], [0.295, 0.471, 7.732], [0.147, 2.226, 10.443], [10.304, 8.426, 5.788], [3.935, 7.295, 11.816], [1.853, 0.997, 5.692], [0.118, 9.143, 11.479], [6.692, 7.538, 12.004], [4.937, 4.375, 13.869], [4.033, 5.182, 14.955], [9.954, 1.713, 11.827], [9.912, 2.078, 5.806], [6.963, 6.157, 5.749], [6.825, 3.789, 10.591], [1.006, 4.431, 8.986], [3.625, 4.202, 5.851], [1.872, 6.428, 7.25], [1.596, 8.604, 11.99], [7.7, 8.486, 9.08], [3.445, 2.357, 10.526], [5.906, 4.568, 9.486], [9.841, 0.084, 11.852], [3.558, 1.579, 7.62], [3.666, 2.724, 5.161], [0.474, 2.038, 13.112], [4.956, 9.701, 9.23], [3.88, 9.651, 12.749], [4.324, 0.111, 5.546], [2.386, 6.914, 5.766], [5.187, 4.408, 6.218], [7.48, 7.823, 7.652], [8.23, 7.105, 11.608], [4.714, 9.126, 6.091], [2.556, 3.998, 7.074], [9.506, 8.048, 12.024], [8.233, 4.124, 11.356], [6.61, 2.993, 16.114], [2.543, 1.076, 14.195], [6.7, 4.818, 6.595], [1.29, 4.928, 7.486], [8.259, 5.549, 12.151], [8.736, 9.726, 8.89], [6.161, 6.397, 24.941], [0.911, 9.151, 23.181], [3.507, 9.686, 14.647], [0.902, 6.424, 22.989], [10.151, 4.526, 15.042], [7.984, 5.234, 19.436], [9.366, 0.578, 17.759], [4.414, 9.153, 23.169], [4.413, 1.178, 22.984], [6.161, 1.147, 24.937], [9.737, 4.35, 17.574], [2.658, 6.399, 24.935], [9.663, 10.271, 23.478], [7.909, 2.434, 24.574], [2.379, 2.689, 20.858], [7.91, 7.683, 24.571], [0.742, 1.12, 20.852], [4.116, 10.716, 16.389], [0.852, 10.053, 19.556], [4.411, 2.436, 24.568], [4.409, 3.902, 23.178], [6.034, 7.79, 18.088], [6.35, 7.814, 21.279], [9.66, 8.836, 25.006], [10.375, 8.747, 17.326], [7.769, 1.374, 20.816], [6.158, 8.838, 24.993], [4.726, 6.858, 20.85], [4.41, 7.688, 24.562], [4.639, 8.399, 19.362], [6.158, 3.588, 25.002], [6.058, 10.699, 21.39], [0.906, 3.899, 23.178], [9.658, 6.394, 24.941], [7.916, 9.148, 23.18], [0.925, 6.523, 20.923], [9.656, 5.018, 23.471], [9.657, 3.586, 24.998], [8.214, 3.186, 15.956], [2.842, 5.16, 21.34], [7.944, 6.688, 20.804], [2.657, 5.019, 23.471], [9.578, 10.467, 21.301], [2.664, 8.838, 24.992], [4.437, 1.338, 20.89], [9.664, 1.146, 24.95], [9.552, 3.905, 19.575], [3.841, 3.996, 19.362], [2.658, 3.587, 24.998], [2.664, 10.27, 23.467], [7.916, 1.172, 22.993], [4.412, 6.423, 22.985], [9.905, 7.707, 20.462], [0.909, 2.434, 24.57], [2.665, 1.146, 24.935], [5.627, 10.005, 14.706], [2.15, 4.284, 11.652], [5.925, 2.632, 20.701], [6.213, 4.138, 19.343], [6.16, 5.019, 23.472], [7.907, 3.895, 23.178], [0.907, 7.685, 24.57], [9.733, 2.49, 21.029], [1.534, 9.175, 15.356], [7.908, 6.422, 22.989], [2.869, 9.424, 19.532], [6.032, 3.733, 17.393], [2.649, 10.564, 21.368], [0.906, 1.176, 22.989], [9.714, 5.275, 21.297], [6.167, 10.271, 23.467], [9.367, 9.362, 19.164], [7.92, 2.784, 19.296], [1.923, 0.549, 11.71], [3.009, 3.105, 11.82], [1.245, 0.428, 17.036], [6.408, 1.375, 16.252], [0.107, 1.379, 17.522], [-0.002, 2.359, 16.316], [5.509, 6.096, 19.108], [7.845, 7.875, 18.965], [1.275, 4.705, 19.661], [2.56, 7.662, 20.704], [1.912, 1.465, 12.888], [9.653, 3.757, 16.173], [5.36, 5.87, 10.269], [6.252, 9.558, 17.111], [3.76, 7.674, 14.971], [1.192, 9.301, 16.82], [2.614, 4.076, 20.21], [3.183, 6.296, 17.034], [7.769, 10.477, 19.476], [2.354, 8.813, 17.676], [4.101, 6.479, 15.876], [4.205, 3.286, 12.825], [3.953, 0.544, 19.214], [6.15, 5.27, 21.34], [5.622, 10.547, 16.131], [0.52, 2.154, 18.788], [5.562, 6.727, 16.363]]}, "run_times": ["melt and quench of 2 cells with the learned potential PET-MAD, 64 runs (172 atoms): 2,562 to 6,478 s each on 4 vCPUs (AMD EPYC, Intel Xeon).", "r²SCAN relaxation, 127 runs (172 atoms): 106 to 929 s each on 16 vCPUs (AMD EPYC, Intel Xeon).", "HSE06 single point, 4 runs (172 atoms): 365 to 768 s each on 16 vCPUs (AMD EPYC, Intel Xeon)."]}